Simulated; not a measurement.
{"material": "amorphous SiO₂/largely crystalline HfO₂ with an oxide layer of 75% Ce and 25% Sc", "family": "dipole layers between amorphous silica and largely crystalline hafnia", "design": {"dopant": "Ce", "codopant": "Sc", "share": 25}, "added_cations_1e14_per_cm2": {"Ce": 5.44, "Sc": 1.81}, "method": "Learned potentials made this structure. NEP89 quenched the two films, and PET-MAD relaxed them, and then, with every mass set to 25 u, melted the middle of the stack at 5000 K, held it at 3200 K for 4.5 ps, cooled it to 1400 K in 9 ps and then to 100 K, and relaxed it. r²SCAN at 500 eV (PAW, Γ point, dipole correction) then relaxed it for up to 12 steps, towards 0.12 eV/Å. Atoms tagged 0 stayed where the potentials put them, and those tagged 2 moved as one body. The undoped stacks' and crystalline oxides' values were calculated beforehand in the DFT code, with the same PAW files. A threshold shift is the vacuum step of a blank, which is the same stack with a layer of HfO₂, less this stack's.", "check_against_measurements": "This method missed its check: for six elements, differences between mean shifts were 0.32 V off, where 0.25 was allowed and predicting no change gives 0.44. That supports a large change's direction, and not its size. The other quantities are unchecked. No measured shift was compared for Ce. Measured with Sc alone, in other stacks: −0.05 V for a whole film of its oxide, with fixed charge taken out (Adachi et al., ECS Transactions 11(4), 157, 2007).", "limits": "There is no silicon channel, gate metal or fixed charge, and the layer was put at the interface by hand. The potentials have no explicit long-range electrostatics. PET-MAD's energies favour large dipoles more than r²SCAN's do, so it probably exaggerates differences between layers. The slab's free faces can set its gap. The melt's height is fixed by an assumed volume for each oxide, which the added thickness mostly repeats.", "note": "This is one small glass. Its step scatters from glass to glass by 0.6 to 1.2 V, depending on the layer, so only the mean of many is a prediction. A state's shares are as the DFT code divides it among the atoms, and another division would give other shares.", "zero_of_the_shifts": "The blank only adds HfO₂ to HfO₂, which should shift nothing, yet its vacuum step lies 0.26 ± 0.05 V from that of the stack with no layer, for an unknown cause. So the zero of these shifts is unsure by about that much, and those from the blank were mostly more negative than the measured ones.", "threshold_shift_of_all_cells_V": {"mean": -0.376, "standard_error": 0.057, "cells": 125, "mean_from_the_stack_with_no_layer": -0.111}, "r2SCAN": {"vacuum_step_hafnia_less_silica_eV": -2.418, "slab_gap_eV": 1.671, "highest_filled_state_shares": {"Si": 0.03, "O": 0.93, "Hf": 0.0, "Ce": 0.04, "Sc": 0.0}, "lowest_empty_state_shares": {"Si": 0.0, "O": 0.03, "Hf": 0.0, "Ce": 0.96, "Sc": 0.0}, "threshold_shift_V": 0.486, "largest_force_left_eV_per_angstrom": 0.055, "dopants": {"Ce": {"effective_coordination_number": 4.4, "oxygen_bond_angstrom": 2.21, "share_of_its_oxygens_on_Si": 0.5, "share_of_its_oxygens_on_Hf": 0.5}, "Sc": {"effective_coordination_number": 4.84, "oxygen_bond_angstrom": 2.063, "share_of_its_oxygens_on_Si": 0.6, "share_of_its_oxygens_on_Hf": 0.6}}, "Si_O_Si_bridges": 40, "oxygens_on_one_Si": 17, "O_O_bonds": 0}, "structure_from_the_learned_potentials": {"cell_angstrom": [10.5, 10.5, 29.0], "elements": "Si O O O O Si Si O O O Si O Si O O Si Si O Si Si O O O O O O O Si O O Si O O O O O O O Si O Si Si O O Si O Si O O O O Si O O O O Si O O O Si O O Si O O Si O O Si Si Si O Hf Hf O O O O O O O O Hf O Hf O O O O O Hf O Hf O Hf O O O O O Hf Hf O O Hf Hf O O O O O Hf Hf O O O O Hf Hf O O O O Hf Hf O O O O Hf Hf O O Hf Hf O Hf Hf O O O Hf O Ce O O O O Ce O Ce O O Sc Sc O O Ce O Ce O Ce O O O O", "tags": "00000101101101110010101010110010110000110110010101101101111000011010010022122212111111222121212112212111221211122211112212211211122222211221221111111111111111111111111", "positions_angstrom": [[2.89, 8.423, 5.729], [7.888, 6.806, 6.077], [8.286, 2.009, 7.056], [9.665, 8.575, 5.581], [4.387, 8.602, 5.154], [9.464, 6.666, 17.926], [6.776, 9.222, 8.611], [4.326, 4.09, 9.147], [9.317, 4.376, 10.536], [8.072, 8.752, 7.747], [3.077, 9.663, 12.912], [0.018, 6.686, 10.161], [1.938, 3.24, 6.796], [7.34, 10.442, 9.51], [9.887, 0.198, 17.833], [9.218, 5.806, 9.841], [1.843, 8.073, 8.27], [3.144, 2.26, 6.317], [8.188, 6.71, 12.254], [1.388, 6.0, 6.271], [5.303, 2.121, 10.537], [4.971, 0.527, 5.564], [1.464, 9.576, 12.848], [1.742, 9.541, 5.372], [8.176, 2.067, 10.712], [8.966, 5.626, 8.266], [8.044, 6.606, 10.633], [9.307, 3.016, 11.386], [0.643, 9.047, 7.729], [0.4, 2.81, 6.492], [0.417, 1.011, 10.071], [2.182, 4.626, 6.033], [3.826, 9.281, 11.47], [8.66, 6.905, 16.561], [7.006, 9.18, 5.319], [5.868, 2.868, 6.008], [1.496, 6.551, 7.802], [10.315, 5.756, 5.974], [7.219, 9.28, 13.218], [5.884, 8.405, 9.741], [8.16, 8.385, 6.152], [8.221, 0.447, 10.769], [4.631, 6.69, 11.286], [10.125, 0.452, 6.101], [8.85, 5.644, 6.642], [1.976, 0.667, 10.13], [0.329, 9.528, 6.191], [2.11, 8.063, 9.836], [4.987, 1.571, 8.068], [0.232, 2.316, 11.054], [9.505, 6.069, 12.971], [9.874, 1.693, 7.073], [9.779, 10.448, 10.639], [7.638, 0.104, 12.248], [2.157, 7.042, 5.294], [5.994, 8.609, 12.426], [5.084, 8.236, 11.153], [2.324, 5.476, 10.157], [6.903, 5.936, 12.846], [5.635, 9.435, 7.484], [4.702, 1.822, 6.475], [6.578, 3.609, 8.37], [3.113, 8.473, 7.346], [1.547, 6.775, 10.68], [2.929, 3.245, 11.117], [1.97, 3.516, 8.381], [2.792, 4.03, 9.696], [10.328, 1.296, 8.558], [8.047, 4.34, 6.178], [5.362, 2.811, 9.099], [7.188, 3.207, 6.9], [5.518, 9.542, 5.87], [3.494, 1.986, 22.018], [10.493, 0.516, 23.412], [6.549, 6.011, 14.984], [6.99, 1.986, 22.023], [5.239, 4.473, 23.788], [5.245, 6.914, 23.839], [6.738, 0.865, 18.58], [5.246, 9.723, 23.785], [1.904, 0.974, 16.622], [7.756, 4.393, 15.175], [8.739, 8.595, 20.288], [3.281, 9.823, 19.706], [5.491, 5.993, 19.616], [0.132, 4.441, 19.618], [10.491, 4.514, 21.831], [10.488, 7.237, 22.026], [10.499, 9.765, 21.827], [7.098, 3.447, 18.154], [1.746, 9.72, 23.782], [10.446, 0.911, 15.972], [3.491, 4.514, 21.833], [3.592, 4.809, 19.644], [10.492, 1.988, 22.025], [7.038, 4.726, 19.719], [1.668, 8.536, 20.184], [3.492, 7.235, 22.029], [8.74, 4.473, 23.787], [1.549, 0.499, 19.617], [6.996, 7.233, 22.02], [2.033, 2.003, 18.376], [5.078, 7.545, 18.104], [4.783, 5.432, 14.199], [1.746, 1.662, 23.835], [3.494, 0.516, 23.41], [5.347, 2.329, 18.09], [8.738, 6.918, 23.846], [3.232, 8.667, 18.098], [9.846, 9.71, 15.129], [0.211, 2.762, 15.157], [3.498, 9.76, 21.828], [6.992, 5.767, 23.415], [8.74, 3.103, 22.314], [1.723, 5.743, 19.987], [8.802, 0.597, 20.007], [5.857, 3.052, 13.232], [3.47, 6.188, 18.187], [6.991, 0.518, 23.414], [8.741, 8.353, 22.311], [5.285, 3.402, 20.108], [1.739, 4.47, 23.787], [8.746, 9.726, 23.779], [5.182, 8.898, 20.063], [8.643, 1.905, 18.461], [1.741, 8.351, 22.311], [0.653, 6.407, 14.984], [5.337, 1.845, 16.152], [0.072, 2.823, 18.254], [5.24, 1.666, 23.841], [5.241, 3.105, 22.313], [5.245, 8.351, 22.312], [1.736, 6.912, 23.841], [6.992, 9.763, 21.83], [10.487, 5.766, 23.417], [7.135, 9.758, 19.776], [1.816, 3.273, 20.125], [1.743, 3.104, 22.311], [3.489, 5.765, 23.418], [8.684, 5.88, 19.169], [8.74, 1.666, 23.84], [6.993, 4.511, 21.832], [10.351, 9.709, 19.63], [6.833, 10.338, 14.498], [7.2, 2.25, 14.405], [7.096, 8.424, 18.291], [7.14, 7.966, 14.634], [1.67, 6.93, 12.254], [3.526, 8.939, 14.308], [4.846, 4.845, 12.282], [5.372, 9.222, 16.664], [9.974, 4.602, 14.674], [8.475, 1.578, 16.323], [3.555, 0.717, 13.138], [1.758, 7.139, 18.562], [3.544, 1.348, 11.184], [9.012, 3.184, 12.972], [3.929, 0.936, 18.671], [4.169, 10.496, 15.649], [10.314, 8.039, 18.31], [7.799, 9.121, 16.304], [8.512, 8.298, 12.655], [0.362, 7.963, 13.678], [3.53, 3.428, 18.109], [0.255, 5.62, 17.857], [8.788, 3.396, 20.145], [5.813, 6.396, 16.741]]}, "structure_after_r2SCAN": {"cell_angstrom": [10.5, 10.5, 29.0], "elements": "Si O O O O Si Si O O O Si O Si O O Si Si O Si Si O O O O O O O Si O O Si O O O O O O O Si O Si Si O O Si O Si O O O O Si O O O O Si O O O Si O O Si O O Si O O Si Si Si O Hf Hf O O O O O O O O Hf O Hf O O O O O Hf O Hf O Hf O O O O O Hf Hf O O Hf Hf O O O O O Hf Hf O O O O Hf Hf O O O O Hf Hf O O O O Hf Hf O O Hf Hf O Hf Hf O O O Hf O Ce O O O O Ce O Ce O O Sc Sc O O Ce O Ce O Ce O O O O", "tags": "00000101101101110010101010110010110000110110010101101101111000011010010022122212111111222121212112212111221211122211112212211211122222211221221111111111111111111111111", "positions_angstrom": [[2.89, 8.423, 5.729], [7.888, 6.806, 6.077], [8.286, 2.009, 7.056], [9.665, 8.575, 5.581], [4.387, 8.602, 5.154], [9.552, 6.578, 17.7], [6.776, 9.222, 8.611], [4.333, 4.079, 9.18], [9.4, 4.359, 10.513], [8.072, 8.752, 7.747], [3.073, 9.605, 12.869], [0.025, 6.696, 10.184], [1.938, 3.24, 6.796], [7.322, 10.458, 9.488], [9.997, 0.132, 17.629], [9.255, 5.789, 9.818], [1.843, 8.073, 8.27], [3.144, 2.26, 6.317], [8.18, 6.653, 12.188], [1.388, 6.0, 6.271], [5.322, 2.11, 10.53], [4.971, 0.527, 5.564], [1.462, 9.574, 12.854], [1.742, 9.541, 5.372], [8.206, 2.058, 10.66], [8.966, 5.626, 8.266], [8.045, 6.553, 10.576], [9.354, 2.985, 11.332], [0.643, 9.047, 7.729], [0.4, 2.81, 6.492], [0.44, 0.969, 10.038], [2.182, 4.626, 6.033], [3.81, 9.245, 11.423], [8.774, 6.789, 16.317], [7.006, 9.18, 5.319], [5.868, 2.868, 6.008], [1.496, 6.551, 7.802], [10.315, 5.756, 5.974], [7.232, 9.231, 13.115], [5.9, 8.378, 9.722], [8.16, 8.385, 6.152], [8.247, 0.438, 10.712], [4.603, 6.66, 11.232], [10.125, 0.452, 6.101], [8.85, 5.644, 6.642], [1.997, 0.614, 10.089], [0.329, 9.528, 6.191], [2.134, 8.04, 9.832], [4.987, 1.571, 8.068], [0.27, 2.265, 11.038], [9.479, 6.016, 12.938], [9.874, 1.693, 7.073], [9.794, 10.413, 10.604], [7.662, 0.084, 12.191], [2.157, 7.042, 5.294], [5.975, 8.591, 12.365], [5.066, 8.197, 11.1], [2.314, 5.429, 10.18], [6.888, 5.862, 12.734], [5.635, 9.435, 7.484], [4.702, 1.822, 6.475], [6.578, 3.609, 8.37], [3.113, 8.473, 7.346], [1.568, 6.755, 10.66], [2.928, 3.184, 11.098], [1.97, 3.516, 8.381], [2.788, 3.998, 9.691], [10.328, 1.296, 8.558], [8.047, 4.34, 6.178], [5.372, 2.8, 9.09], [7.188, 3.207, 6.9], [5.518, 9.542, 5.87], [3.597, 1.891, 21.785], [10.596, 0.42, 23.178], [6.565, 5.889, 14.842], [7.092, 1.89, 21.79], [5.342, 4.378, 23.555], [5.348, 6.819, 23.606], [6.844, 0.758, 18.351], [5.348, 9.627, 23.551], [1.994, 0.851, 16.42], [7.772, 4.293, 15.035], [8.852, 8.508, 20.062], [3.366, 9.728, 19.473], [5.565, 5.888, 19.447], [0.224, 4.35, 19.388], [10.594, 4.418, 21.598], [10.591, 7.142, 21.793], [10.602, 9.669, 21.594], [7.186, 3.352, 17.934], [1.849, 9.624, 23.549], [10.526, 0.834, 15.753], [3.594, 4.419, 21.599], [3.68, 4.709, 19.424], [10.594, 1.893, 21.792], [7.129, 4.64, 19.491], [1.767, 8.438, 19.946], [3.595, 7.139, 21.795], [8.842, 4.378, 23.554], [1.656, 0.414, 19.404], [7.099, 7.138, 21.787], [2.125, 1.916, 18.162], [5.162, 7.458, 17.932], [4.787, 5.336, 14.111], [1.849, 1.566, 23.601], [3.597, 0.42, 23.176], [5.446, 2.232, 17.895], [8.841, 6.822, 23.613], [3.295, 8.59, 17.857], [9.855, 9.629, 14.969], [0.34, 2.657, 14.949], [3.601, 9.664, 21.594], [7.095, 5.672, 23.182], [8.843, 3.008, 22.08], [1.811, 5.649, 19.745], [8.905, 0.507, 19.792], [5.841, 2.994, 13.127], [3.57, 6.098, 17.978], [7.094, 0.422, 23.181], [8.844, 8.258, 22.078], [5.386, 3.29, 19.883], [1.842, 4.374, 23.554], [8.849, 9.631, 23.546], [5.273, 8.808, 19.825], [8.735, 1.824, 18.254], [1.844, 8.255, 22.078], [0.735, 6.275, 14.876], [5.407, 1.726, 15.97], [0.177, 2.749, 18.028], [5.342, 1.571, 23.608], [5.344, 3.01, 22.08], [5.348, 8.256, 22.079], [1.838, 6.817, 23.607], [7.095, 9.668, 21.597], [10.59, 5.67, 23.183], [7.243, 9.669, 19.56], [1.919, 3.18, 19.899], [1.846, 3.008, 22.078], [3.592, 5.67, 23.185], [8.767, 5.796, 18.942], [8.843, 1.571, 23.607], [7.096, 4.416, 21.599], [10.456, 9.62, 19.403], [6.882, 10.257, 14.408], [7.253, 2.17, 14.218], [7.228, 8.304, 18.114], [7.152, 7.864, 14.504], [1.706, 6.925, 12.236], [3.54, 8.85, 14.244], [4.83, 4.763, 12.172], [5.468, 9.093, 16.527], [10.032, 4.546, 14.642], [8.593, 1.542, 16.126], [3.592, 0.645, 13.115], [1.851, 7.045, 18.309], [3.563, 1.287, 11.139], [9.029, 3.122, 12.914], [4.021, 0.818, 18.403], [4.18, 10.398, 15.575], [10.402, 7.952, 18.071], [7.838, 9.007, 16.136], [8.507, 8.254, 12.544], [0.328, 7.895, 13.585], [3.626, 3.328, 17.892], [0.33, 5.518, 17.63], [8.881, 3.307, 19.912], [5.963, 6.274, 16.647]]}, "run_times": ["melt and quench of 2 cells with the learned potential PET-MAD, 64 runs (167 atoms): 2,553 to 7,236 s each on 4 vCPUs (AMD EPYC, Intel Xeon).", "r²SCAN relaxation, 128 runs (167 atoms): 514 to 8,829 s each on 16 vCPUs (AMD EPYC, Intel Xeon).", "HSE06 single point, 4 runs (167 atoms): 463 to 1,348 s each on 16 vCPUs (AMD EPYC, Intel Xeon)."]}